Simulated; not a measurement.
{"reaction": "Cu(nacnac)(PMe3) → Cu(nacnac) + PMe3", "what": "Loss of PMe3 from (N,N'-dimethyl-2,4-pentanediiminato)(trimethylphosphine)copper as a neutral molecule, in the gas", "ligands": {"nacnac": "N,N'-dimethyl-2,4-pentanediiminato", "PMe3": "trimethylphosphine"}, "about": "Each species is calculated as one uncharged molecule in vacuum, in its lowest form found, whatever its form in a real solid, liquid or vapour. Molecules are chosen to fill series, and some have never been made.", "series": ["Loss of L from Cu(nacnac)L as a neutral molecule, in the gas", "Loss of PMe3 from Cu(PMe3)Z as a neutral molecule, in the gas"], "method": {"program": "The DFT code, in Gaussian basis sets, with all electrons and scalar relativity (X2C).", "structures": "Shapes, conformers and spins were searched with the learned potential OrbMol-v2. The lowest few of each spin were then relaxed in PBE0-D3(BJ), which also gave the harmonic vibrations. That used x2c-TZVPPall on C and H, and the energies' basis on other atoms.", "energies": "Single points on those structures, each with a search for lower electronic states, in x2c-TZVPPall (quadruple zeta from K on) with added diffuse functions, and with no counterpoise correction. Open shells are unrestricted, and so is a singlet where that lowers it. Each species has the spin that is lowest in ωB97M-V, which is the main method. ωB97M(2) is a double hybrid. Its second-order term can fail badly for a partly filled d shell, above all in the first row.", "CCSD(T)": "On restricted Hartree–Fock orbitals, in x2c-TZVPPall, plus MP2's change on going to x2c-QZVPPall with added diffuse functions. Hf to Hg instead have cc-pwCVTZ-PP and cc-pwCVQZ-PP, with core potentials. The valence is correlated, with any shells just under it, and the rest is frozen. It isn't extrapolated to a complete basis.", "thermal_terms": "An ideal gas at 1 bar, of rigid rotors with PBE0-D3(BJ)'s unscaled harmonic vibrations. The entropy of modes under about 100 cm⁻¹ is damped by Grimme's formula. Only one conformer counts, so entropies and free energies of floppy molecules are rough. All the methods share these terms, and the spin–orbit shift.", "charges_and_bond_orders": "Intrinsic charges and spin populations come from the DFT code's own form of intrinsic atomic orbitals, and bond orders are Wiberg–Mayer indices in similar orbitals.", "spin_orbit_coupling": "Only degenerate radicals' first-order lowering is counted, from their PBE0 orbitals, or for a free atom from the DFT code's built-in PBE atom."}, "check_against_measurements": "On 25 measured binding enthalpies of neutral ligands (mostly CO on transition metals, and amines and ethers on group 13), ωB97M-V is off by a mean of 13 kJ/mol (12%), and misses the marks that were set beforehand. Its changes between like molecules are 52% off, and 23 of the 27 clear ones have the right sign. The other methods' mean errors are PBE0-D3(BJ) 14% (a miss), r²SCAN-D4 17% (a miss), ωB97M(2) 27% (a miss), CCSD(T) 9.9% on 18. CCSD(T)'s leaves out 2 cases with a free Cu atom or opposed spins, withheld by a rule made after this check showed that such values can be far off.", "check_of_the_search": "Of 139 random reactions that were searched again, with 2.5 times the effort and other random starts, 0 of 263 species and 2 of 32 saddles came out over 4 kJ/mol lower. The largest fall in a barrier was 41 kJ/mol (13%). The reaction enthalpies moved by a mean of 0.1 kJ/mol (0.04%). That leaves out 1 whose repeat hadn't ended.", "products_less_reactants": {"enthalpy_at_298_K_kJ_per_mol": {"ωB97M-V": 135.2, "PBE0-D3(BJ)": 144.7, "r²SCAN-D4": 160.9, "ωB97M(2)": 153.4, "CCSD(T)": 136.4}, "agreement": "The 5 values agree on its sign. They span 26 kJ/mol, or 19% of ωB97M-V's.", "its_parts_kJ_per_mol": {"ωB97M-V electronic energy": 141.0, "spin–orbit shift": 0.0, "PBE0-D3(BJ) zero-point energy": -4.2, "heating to 298 K": -1.6}, "PBE0-D3(BJ)_entropy_at_298_K_J_per_mol_K": 159, "ωB97M-V_Gibbs_energy_at_1_bar_kJ_per_mol": {"298 K": 88, "500 K": 53, "700 K": 19}, "D3(BJ)_dispersion's_part_of_PBE0's_value_kJ_per_mol": 21.0}, "the_broken_bond_in_PBE0-D3(BJ)": {"ligand": "PMe3", "distances_Å": {"Cu–P": 2.135}, "bond_order": 0.5, "relaxed_force_constant_N_per_m": 161, "ligand's_intrinsic_charge_e": 0.1, "ligand's_Bader_charge_e": 0.16, "electronic_energy_to_part_the_unrelaxed_fragments_kJ_per_mol": 183, "their_relaxation_afterwards_kJ_per_mol": {"the rest": -32, "the ligand": -1}}, "ceilings_on_the_rate": {"method": "A rough ceiling, as no path was searched: the equilibrium constant, times the rate at which the two products would rejoin if every collision of hard spheres 5 Å across did so, and at most kT/h. A barrier to rejoining, a change of spin or the need to line up makes the real rate lower, perhaps by powers of ten. It's the forward rate alone, in the high-pressure limit, so a small molecule at a reactor's pressure can be far slower, and a surface far faster. The rates aren't checked against measurements, and an error of 10 kJ/mol changes one 8-fold at 300 °C. The methods share their entropies, whose error can be tenfold too, and isn't in the spread.", "200 °C": {"log10_of_the_rate_per_s": {"ωB97M-V": 3.3, "PBE0-D3(BJ)": 2.3, "r²SCAN-D4": 0.5, "ωB97M(2)": 1.3, "CCSD(T)": 3.2}, "spread_across_methods_in_powers_of_ten": 2.8, "in_ωB97M-V": {"set_by": "the products' parting", "ΔH_kJ_per_mol": 133, "log10_of_the_prefactor_of_exp(−ΔH/RT)_per_s": 18.0}}, "300 °C": {"log10_of_the_rate_per_s": {"ωB97M-V": 6.0, "PBE0-D3(BJ)": 5.1, "r²SCAN-D4": 3.6, "ωB97M(2)": 4.3, "CCSD(T)": 5.9}, "spread_across_methods_in_powers_of_ten": 2.3, "in_ωB97M-V": {"set_by": "the products' parting", "ΔH_kJ_per_mol": 131, "log10_of_the_prefactor_of_exp(−ΔH/RT)_per_s": 17.9}}, "400 °C": {"log10_of_the_rate_per_s": {"ωB97M-V": 7.8, "PBE0-D3(BJ)": 7.1, "r²SCAN-D4": 5.8, "ωB97M(2)": 6.4, "CCSD(T)": 7.7}, "spread_across_methods_in_powers_of_ten": 2.0, "in_ωB97M-V": {"set_by": "the products' parting", "ΔH_kJ_per_mol": 129, "log10_of_the_prefactor_of_exp(−ΔH/RT)_per_s": 17.9}}}, "species": [{"species": "Cu(nacnac)(PMe3)", "name": "(N,N'-dimethyl-2,4-pentanediiminato)(trimethylphosphine)copper", "formula": "C10H22CuN2P", "spin": "singlet", "starts_relaxed": {"by the learned potential": 48, "by DFT, until clearly higher": 2}, "in_PBE0-D3(BJ)": {"bonds_to_the_centre": [{"ligand": "nacnac", "count": 1, "binds": "by 2 of its 2 possible donor atoms", "distances_Å": {"Cu–N": [1.933, 1.937]}, "sum_of_those_bonds'_orders": 0.55, "ligand's_intrinsic_charge_e": -0.73}, {"ligand": "PMe3", "count": 1, "distances_Å": {"Cu–P": 2.135}, "bond_order": 0.5, "relaxed_force_constant_N_per_m": 161, "ligand's_intrinsic_charge_e": 0.1}], "angles_degrees": {"N–Cu–N": [101], "N–Cu–P": [128, 132]}, "centre's_charge_e": {"intrinsic": 0.63, "Bader": 0.48}, "dipole_moment_D": 3.38, "highest_filled_level_eV": -4.74, "orbital_gap_eV": 4.41, "zero_point_energy_kJ_per_mol": 808.3, "entropy_at_298_K_J_per_mol_K": 595, "strongest_harmonic_infrared_bands_[cm⁻¹,km/mol]": [[1420, 176], [1539, 364], [1581, 257], [1614, 268], [2989, 222]], "atoms_Å": "Cu 0.000 0.000 0.000; C 2.374 -2.127 2.823; C 1.224 -1.515 2.067; N 1.466 -0.795 0.987; C 2.842 -0.628 0.577; C -0.055 -1.766 2.586; C -1.313 -1.346 2.125; C -2.498 -1.803 2.935; N -1.506 -0.598 1.054; C -2.865 -0.248 0.707; H 3.068 -1.358 3.173; H 2.021 -2.687 3.686; H 2.949 -2.803 2.185; H 3.454 -0.125 1.337; H 3.335 -1.580 0.344; H 2.875 -0.016 -0.323; H -0.075 -2.374 3.479; H -3.067 -0.950 3.313; H -2.183 -2.408 3.781; H -3.186 -2.395 2.325; H -3.489 -1.127 0.498; H -2.857 0.366 -0.192; H -3.370 0.327 1.494; C 0.899 0.399 -3.210; P 0.116 1.197 -1.764; C -1.421 1.845 -2.515; C 1.102 2.730 -1.615; H 0.948 1.075 -4.067; H 0.328 -0.488 -3.486; H 1.907 0.079 -2.944; H -2.072 1.011 -2.781; H -1.946 2.464 -1.786; H -1.217 2.440 -3.409; H 2.116 2.478 -1.303; H 1.139 3.278 -2.560; H 0.663 3.368 -0.847"}}, {"species": "Cu(nacnac)", "name": "(N,N'-dimethyl-2,4-pentanediiminato)copper", "formula": "C7H13CuN2", "spin": "singlet", "spins_tried": ["singlet", "triplet"], "starts_relaxed": {"by the learned potential": 30, "by DFT, until clearly higher": 2}, "in_PBE0-D3(BJ)": {"bonds_to_the_centre": [{"ligand": "nacnac", "count": 1, "binds": "by 2 of its 2 possible donor atoms", "distances_Å": {"Cu–N": [1.844, 1.844]}, "sum_of_those_bonds'_orders": 0.78, "ligand's_intrinsic_charge_e": -0.63}], "angles_degrees": {"N–Cu–N": [121]}, "centre's_charge_e": {"intrinsic": 0.63, "Bader": 0.57}, "dipole_moment_D": 0.06, "highest_filled_level_eV": -5.25, "orbital_gap_eV": 4.65, "zero_point_energy_kJ_per_mol": 508.7, "entropy_at_298_K_J_per_mol_K": 439, "strongest_harmonic_infrared_bands_[cm⁻¹,km/mol]": [[1423, 343], [1466, 114], [1525, 462], [1578, 174], [3004, 186]], "atoms_Å": "Cu 0.000 0.000 0.000; C 2.322 -3.266 -0.296; C 1.649 -1.921 -0.370; N 0.532 -1.735 0.327; C 0.001 -2.812 1.128; C 2.284 -0.961 -1.193; C 2.008 0.382 -1.539; C 2.992 1.030 -2.477; N 0.975 1.101 -1.113; C 0.823 2.468 -1.553; H 3.222 -3.290 -0.906; H 2.598 -3.509 0.734; H 1.652 -4.058 -0.639; H -0.253 -3.693 0.528; H -0.909 -2.476 1.620; H 0.700 -3.136 1.908; H 3.182 -1.339 -1.662; H 3.786 0.341 -2.751; H 2.496 1.366 -3.391; H 3.444 1.914 -2.019; H 0.716 2.547 -2.641; H -0.072 2.892 -1.103; H 1.672 3.097 -1.261"}}, {"species": "PMe3", "name": "trimethylphosphine", "formula": "C3H9P", "smiles": "CP(C)C", "spin": "singlet"}], "run_times": ["search over shapes, conformers and spins, with the learned potential OrbMol-v2, 3 runs (13 to 36 atoms): 17 to 224 s each on 4 vCPUs (AMD EPYC, Intel Xeon).", "PBE0-D3(BJ) relaxations and vibrations, in the DFT code (36 atoms): 686 s on 16 vCPUs (AMD EPYC).", "single points in four functionals, with PBE0's charges and bond orders, in the DFT code (36 atoms): 286 s on 16 vCPUs (AMD EPYC).", "PBE0-D3(BJ) relaxations and vibrations, in the DFT code (23 atoms): 264 s on 8 vCPUs (AMD EPYC).", "single points in four functionals, with PBE0's charges and bond orders, in the DFT code (23 atoms): 168 s on 8 vCPUs (AMD EPYC).", "PBE0-D3(BJ) relaxations and vibrations, in the DFT code (13 atoms): 23 s on 4 vCPUs (AMD EPYC).", "single points in four functionals, with PBE0's charges and bond orders, in the DFT code (13 atoms): 56 s on 4 vCPUs (AMD EPYC).", "CCSD(T) in a triple-zeta basis, and MP2 in a quadruple-zeta one, in the DFT code, 2 runs (23 to 36 atoms): 33 to 96 s each on one H200.", "CCSD(T) in a triple-zeta basis, and MP2 in a quadruple-zeta one, in the DFT code (13 atoms): 18 s on 16 vCPUs (AMD EPYC).", "PBE0-D3(BJ) single points of the two unrelaxed fragments, in the DFT code (23 atoms): 48 s on 8 vCPUs (AMD EPYC)."]}